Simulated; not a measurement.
{"formula": "PdAuF5", "space_group": "P-1", "property": "refractive index and optical absorption", "method": {"name": "r²SCAN by independent particles, moved to HSE06's gap, without excitons, local fields, phonons or spin–orbit coupling", "program": "dft", "known_error": "We have no test on magnets, and in our tests on 54 other crystals with direct gaps over 1.2 eV, it missed the refractive index measured below the gap by 3% on average."}, "notes": ["Spin–orbit coupling, which is left out, may change the gap and this spectrum.", "The onsets share the error of HSE06's gap. In our one test on a magnet of a 4d or 5d metal HSE06's gap was about 2 eV wider than the measured one, and in 44 magnetic insulators of 3d metals it missed by 0.7 eV on average.", "The remaining notes are on the crystal's structure and ground state.", "r²SCAN can choose the wrong magnetic order, or give one to a crystal that really has none."], "caution": "Some of these results are doubtful; see the notes after them.", "values": {"refractive_index_at_long_wavelengths": 2.07, "electronic_permittivity": 4.3, "refractive_index_at_589_nm": 2.5, "refractive_index_at_589_nm_by_polarisation": {"at 58° from a": 2.05, "at 35° from c": 2.62, "at 37° from b": 2.77}, "birefringence_at_long_wavelengths": 0.41, "birefringence_at_589_nm": 0.725, "abbe_number": null, "onset_of_direct_absorption_at_1_per_μm_eV": 2.17, "onset_above_band_gap_eV": 0.28, "onset_of_direct_absorption_at_10_per_μm_eV": 2.39, "direct_absorption_at_589_nm_per_μm": 0.28, "efficiency_of_an_ideal_solar_cell_0.5_μm_thick_by_direct_absorption_percent": 17.2}, "structure": {"cell": {"a": 4.147, "b": 5.016, "c": 5.571, "alpha": 91.38, "beta": 101.3, "gamma": 110.84}, "sites": [["Pd", "1a", 0, 0, 0], ["Au", "1g", 0, 0.5, 0.5], ["F", "1d", 0.5, 0, 0], ["F", "2i", 0.1455, 0.3907, 0.8242], ["F", "2i", 0.2005, 0.249, 0.3603]], "relaxed_in": "r²SCAN", "starting_structure": "a calculated one, made by putting other elements into a structure from the Materials Project or the Crystallography Open Database and relaxing it with the learned potential PET-OMat"}, "ground_state": {"method": "r²SCAN", "program": "dft", "energy_above_hull_meV_per_atom": 27, "magnetic_order": "antiferromagnetic"}, "notes_on_the_results": {"notes": ["Every transition is moved up by 1.35 eV, which makes the least direct gap 2.00 eV, as in HSE06. The band gap in HSE06 is 1.89 eV, and without phonons nothing is absorbed between the two.", "The transition across r²SCAN's least direct gap is forbidden or nearly so: its Kane energy 2|p|²/m is under 0.01 eV. The first transition at that point whose mean Kane energy is 1 eV or more lies 1.40 eV higher.", "Some polarisation reaches 1 per μm at 2.15 eV, and at 2.26 eV all of them do, a spread of 0.11 eV. The first polarisation lies at 36° from b and the last at 27° from c, 82° apart.", "Up to 9 eV, the mean ε₂, smoothed, has peaks of 3.9 at 2.7 eV, 6.5 at 3.4 eV, 1.4 at 5.4 eV and 3.7 at 7.5 eV.", "Light of 589 nm lies above the direct gap, so the index there is the real part of a complex one, which we haven't tested and which can change fast with the wavelength. The mean index rises by 0.3082 from 656 to 486 nm, for an Abbe number of 4.9, which doesn't count, since the crystal absorbs at or near those wavelengths.", "Sunlight (AM1.5G) offers 17.2 mA/cm² above the band gap of 1.89 eV, of which a film 500 nm thick on a mirror, with no reflection at its front, absorbs 11.8 by direct transitions. With only the radiative loss of a perfect absorber with that gap, a film's efficiency would be 17.2%. That is as uncertain as the absorption near the edge.", "The shift exceeds the gap that it corrects, so the strength of the absorption near the edge is uncertain. Where that absorption is strong, the index is uncertain too, even at long wavelengths. In a magnet one shift for all transitions is crude, and those within an ion's own shell, which colour many such crystals, are missing. If p, d or f levels of Au form a band edge, spin–orbit coupling mixes them, which can brighten a weak or forbidden transition, though not one that parity forbids, and can shrink the spread between polarisations.", "The remaining notes are on the crystal's structure and ground state.", "Without a U, the gap in r²SCAN of a compound with moments on an open d shell can be several times too narrow."]}, "run_times": {"this_property": ["HSE06 single point with band energies (14 atoms, 36 k-points, bands at 7 k-points, spin-polarised): 39 s on 16 vCPUs (AMD EPYC).", "r²SCAN single point with independent-particle optics, 2 runs (14 atoms, 192 k-points, spin-polarised): 37 s (1 k-point for the optics, 29 empty bands) and 15 min (55 empty bands) on 16 vCPUs (AMD EPYC).", "Together these used 4.3 vCPU-hours."]}}